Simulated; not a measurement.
{"step": "Ir(hfac)(CO)2* → Ir(CF3C(O)CC(CF3)O)(CO)2* + H*", "covered_by": "O*, 8 in the cell, or 5.0 a nm²", "abbreviations": {"hfac": "hexafluoroacetylacetonate, C5HO2F6"}, "face": "Ir(111)", "about": "Part of a network of reactions for the thermal atomic layer deposition of Ir on itself. The slab was cut from the crystal at rev-vdW-DF2's lattice (a = 3.859 Å), and is 11.1 Å thick, with its lowest 67% of atoms held. In rev-vdW-DF2's tests of this slab with Cl, CO and an adatom, a finer k-mesh than the energies' moved an energy of adsorption by up to 0.02 eV (1.0%), a wider cell (where the site was the same) by 0.05 eV (2.3%), and more held layers by 0.06 eV (2.9%), where the percentages are of those energies' mean size.", "method": "Plane-wave PAW DFT in our DFT code. rev-vdW-DF2 made the structures and vibrations, from starts that learned potentials proposed, and r²SCAN+rVV10, optB88-vdW and RPBE are single points on those structures. optB88-vdW is close kin to rev-vdW-DF2, so their agreement shows little. RPBE has no dispersion, so it binds large fragments too weakly, to the slab and to each other. A star marks what is adsorbed. Energies are electronic, with no zero-point energy unless they say so. PET-MAD ran with D3 dispersion. The slab is Ir150, with its lowest 100 atoms held, in a cell of 1.61 nm² by 30 Å, with a dipole correction. Its k-mesh is 2×2 shifted for structures and 3×3 shifted for energies, which are extrapolated from a Gaussian smearing of 0.2 eV. Each energy had a search for lower electronic states. rev-vdW-DF2's also tested for a magnet, and the other methods have spin only where it found one. In a bond or a structure the slab's atoms are marked (s) and the layer's (l), and z is from the slab's highest atom under the layer alone. Atoms count as bonded within 1.22 times the sum of their covalent radii plus 0.1 Å, and hollows of different stacking aren't told apart. Wavenumbers are with the slab held still, so by the reduced mass the stretch of a bond to one of its atoms is too low, by up to about half where that atom is much the lighter. The layer is held still too, so the stretch of a heavy atom's bond to one of its light atoms can be several times too low. The layer's copies are spectators, and whatever the equation names is added to them. Every structure has that same count, which stay whole on the slab but are arranged anew, and its energy is taken against the layer alone, as its own search arranged it, which needn't be the lowest way. What is added can squeeze the spectators into the rest of a small cell, which can cost more than on a wide face at this coverage. Only a metal atom that is added, bare or in a complex, may bond to spectators, and not if one of its ligands is their like. Any other bond to one counts as another species, and so as another step. Whether such a layer would form, or last at a process's temperature, isn't tested here. Each reactant and product is at its lowest found, in a cell of its own with the whole layer. But Ir(hfac)(CO)2* was sought by landing the free molecule, so a lower form may lie behind a barrier. A path may pass through such a form, and the values still count from the given one.", "the_layer_alone_in_rev-vdW-DF2": {"copies_by_their_bonds": {"O to 3 Ir": 8}}, "search": "The learned potential PET-MAD began 18 scans and 40 guesses with the bonds half made, tried tops in 64 further arrangements of the spectators, and refined the lowest. Another search began from a low pose of Ir(hfac)(CO)2* that DFT had relaxed, and DFT also tried pulling that apart. DFT tried only the lowest few paths, and a lower one may exist. Moves between sites, of the spectators too, are taken to be faster than the step.", "known_errors": ["Against 15 barriers of small molecules on Ru, Rh, Ir and NiAl, derived from measurements (three are those of functionals that match molecular beams, one of them RPBE), the mean absolute error was 0.41 eV (46% of the mean size) in rev-vdW-DF2, 0.50 (55%) in r²SCAN+rVV10, 0.35 (39%) in optB88-vdW and 0.16 (18%) in RPBE. On average rev-vdW-DF2 put the 7 from the gas 0.56 eV (77%) too low, the 5 splittings on the surface 0.29 eV (31%) too low and the 3 recombinations 0.28 eV (22%) too high. In rev-vdW-DF2, 29 differences between them of over 0.2 eV (0.87 on average) were 58% off, and 86% had the right sign. So rev-vdW-DF2 missed our pass mark (0.2 eV and 25%, with differences under 50% off and 85% right in sign). RPBE met it. Trends between faces are barely tested. No measured case had a halogen, a precursor or a large ligand, or was on Mo or a silicide.", "In all 26 whole reactions that were checked against tabulated enthalpies (of metal halides, carbonyls and RuO₄), all four methods put the way from the gaseous precursor to the film too far uphill, by a mean 1.6 to 1.9 eV a molecule (47% to 57% of the mean size). Their spread doesn't show this error, and how it's shared among the steps is unknown.", "That check is of clean faces. Among spectators only two values were checked, water's binding among O on Ru and CO's barrier to burning among O on Rh (with 0.44 of a layer, against the measured 0.5), and the mean absolute error was 0.18 eV (20% of the mean size) in rev-vdW-DF2, 0.33 (37%) in r²SCAN+rVV10, 0.18 (21%) in optB88-vdW and 0.27 (30%) in RPBE. These are too few for a pass.", "A lower arrangement may exist. A fragment that is no step's reactant has seldom had such a start.", "Of 161 random states and tops on covered faces, a search twice as long from another seed found one lower by over 0.1 eV for 29 (18%), by 1.12 eV at most, and only a higher one for 25. It found one for 1 of the 2 that had none.", "In 14 random cases with no spin in the narrower cells, VASP's r²SCAN+rVV10 gave the saddles' heights over their two ends within 0.008 eV of this program's on average (1.0% of their mean size), and 0.04 eV at worst."], "outcome": "The top is a saddle that was converged on DFT's forces, with a negative curvature along its mode. DFT relaxations from its two sides gave the structures before and after it. Those could stop at 0.05 eV/Å, so either may be a shelf and no true minimum.", "top_above_the_reactants_eV": {"covered": {"rev-vdW-DF2": 1.28, "r²SCAN+rVV10": 1.09, "optB88-vdW": 1.47, "RPBE": 2.06, "range": "0.97 eV, 66% of their mean size (0.38 eV without RPBE)"}, "clean": {"rev-vdW-DF2": 1.06, "r²SCAN+rVV10": 1.05, "optB88-vdW": 1.18, "RPBE": 1.0}}, "top_above_the_free_molecule_eV": {"covered": {"rev-vdW-DF2": -1.11, "r²SCAN+rVV10": -1.98, "optB88-vdW": -1.03, "RPBE": 1.88, "range": "3.86 eV, 257% of their mean size (0.95 eV without RPBE)", "signs": "differ, but only by RPBE's"}, "clean": {"rev-vdW-DF2": -1.79, "r²SCAN+rVV10": -2.57, "optB88-vdW": -1.66, "RPBE": 0.93}}, "rise_of_the_top_from_the_clean_face_eV": {"rev-vdW-DF2": 0.67, "r²SCAN+rVV10": 0.59, "optB88-vdW": 0.63, "RPBE": 0.95, "range": "0.36 eV, 51% of their mean size (0.08 eV without RPBE)", "signs": "agree"}, "entrance": "PET-MAD pressed the molecule through the layer onto the slab and lifted it off in several ways, and DFT relaxed only the highest point of the lowest one or two, with the height of its centre held and springs that keep its bonds from stretching far, which can raise it. A point whose layer then moved by over 0.8 Å is passed over, so the easiest way in may be lower. It lay 3.4 Å from the slab, and at -0.57 eV against the free molecule in rev-vdW-DF2. So no clear barrier over the gas was seen, but the potential may hide one further in.", "rates": {"about": "By transition-state theory, at kT/h over the highest in free energy of the top and the two sides, with no tunnelling, diffusion or count of equivalent paths. Where two fragments meet, a constant is per site, and is to be multiplied by both coverages. The adsorbate's atoms vibrate harmonically on a rigid slab, with imaginary modes and those under 50 cm⁻¹ raised to that, which understates the entropy of what is loosely bound. They leave out the layer's own vibrations and the entropy of its arrangements. The products apart have no energy here, so no rise to them is counted.", "°C": [200, 300, 400], "forward": {"rev-vdW-DF2_zero_point_change_to_the_top_eV": -0.2, "rev-vdW-DF2_prefactor_over_the_top_at_300_°C_per_s": "2.4e+12", "log10_rate_constant_per_s": {"rev-vdW-DF2": [0.7, 2.8, 4.3], "r²SCAN+rVV10": [2.8, 4.5, 5.8], "optB88-vdW": [-1.2, 1.2, 3.0], "RPBE": [-7.6, -4.0, -1.5], "range": [10.4, 8.5, 7.3], "range_without_RPBE": [4.0, 3.3, 2.8]}}, "from_the_gas": {"about": "Of an ideal gas that is trapped at every collision, and then either leaves or takes this step, on 15 sites a nm². It assumes a free way to where the path begins, which may be a ready hole in the layer, so the real chance may be orders of magnitude lower.", "collisions_per_site_and_s_at_10_Pa": [3800.0, 3400.0, 3200.0], "log10_chance_per_collision_if_the_way_in_is_free": {"rev-vdW-DF2": [0.0, 0.0, 0.0], "r²SCAN+rVV10": [0.0, 0.0, 0.0], "optB88-vdW": [0.0, 0.0, 0.0], "RPBE": [-25.3, -21.9, -19.6], "range": [25.3, 21.9, 19.6], "range_without_RPBE": [0.0, 0.0, 0.0]}}}, "in_rev-vdW-DF2": {"apart": {"Ir(hfac)(CO)2*": "Ir to 3 Ir; C to 1 Ir (×2)", "H*": "H to 1 Ir"}, "along_the_path": {"before": {"eV_against_the_top_on_the_structures_mesh": -0.28, "parting_C8–H9_Å": 1.12, "bonded": "Ir to 3 Ir; C to 1 Ir (×3)"}, "top": {"eV_against_the_top_on_the_structures_mesh": 0.0, "parting_C8–H9_Å": 1.5, "bonded": "Ir to 3 Ir; C to 1 Ir (×2); C to 2 Ir; H to 1 Ir"}, "after": {"eV_against_the_top_on_the_structures_mesh": -0.46, "parting_C8–H9_Å": 2.71, "bonded": "Ir to 3 Ir; C to 1 Ir (×2); C to 2 Ir; H to 2 Ir"}}, "at_the_top": {"bonds_to_the_slab_Å": {"Ir1–Ir(s)": [2.56, 2.7, 2.72], "C4–Ir(s)": [2.03], "C8–Ir(s)": [2.15, 2.17], "H9–Ir(s)": [1.66], "C10–Ir(s)": [2.17]}, "own_bonds_Å": {"Ir1–C2": 1.88, "C2–O3": 1.15, "Ir1–C4": 2.04, "C4–O5": 1.17, "O6–C7": 1.23, "C7–C8": 1.5, "C8–C10": 1.55, "Ir1–O11": 2.01, "C10–O11": 1.36, "C10–C12": 1.55, "C12–F13": 1.36, "C12–F14": 1.34, "C12–F15": 1.37, "C7–C16": 1.57, "C16–F17": 1.33, "C16–F18": 1.35, "C16–F19": 1.35}, "bader_charge_e": -0.32, "bader_charges_e": {"Ir1": 0.74, "C2": 1.02, "O3": -1.07, "C4": 0.84, "O5": -1.04, "O6": -1.02, "C7": 0.96, "C8": -0.21, "C10": 0.54, "O11": -0.96, "C12": 1.75, "F13": -0.61, "F14": -0.62, "F15": -0.64, "C16": 1.81, "F17": -0.61, "F18": -0.62, "F19": -0.62}, "work_function_eV": {"the_layer_alone": 6.11, "with_it": 6.13}, "wavenumbers_cm-1": "731i 33 54 57 61 67 79 82 90 92 96 111 126 139 152 190 207 227 233 248 254 297 340 387 420 426 445 455 467 486 490 503 517 528 537 569 595 626 643 685 697 743 766 836 947 1029 1053 1073 1089 1120 1138 1178 1211 1581 1843 1991 2034", "to_the_nearest_spectators_Å": ["F19–O(l) 2.85", "C4–O(l) 3.01", "F14–O(l) 3.20"], "structure_Å": "Ir1 0.00 0.00 2.07; C2 1.46 0.41 3.17; O3 2.41 0.66 3.78; C4 -0.49 1.98 2.05; O5 -0.73 2.80 2.86; O6 -2.06 -0.32 3.35; C7 -2.68 -1.26 2.86; C8 -2.14 -2.00 1.67; H9 -3.13 -3.13 1.64; C10 -0.81 -2.72 2.02; O11 0.11 -1.93 2.63; C12 -0.92 -3.95 2.97; F13 -1.35 -3.54 4.19; F14 0.27 -4.54 3.13; F15 -1.80 -4.90 2.56; C16 -3.96 -1.73 3.63; F17 -3.85 -1.42 4.93; F18 -4.13 -3.07 3.53; F19 -5.06 -1.13 3.14; Ir(s) -1.67 -0.69 0.03; Ir(s) -0.33 1.75 0.04; Ir(s) 1.09 -0.61 -0.16; Ir(s) -3.09 -2.98 -0.01; Ir(s) -0.28 -3.03 -0.05; O(l) -4.47 0.91 1.25; O(l) -3.02 3.36 1.20; O(l) 2.39 -6.03 1.24"}}, "run_times": ["a search for a fragment's layers with the learned potential PET-MAD (179 atoms): 2,130 s on 16 vCPUs (AMD EPYC).", "anneals by molecular dynamics, and relaxations with a learned potential, and not DFT (158 atoms): 141 s on one shared H100.", "relaxations with a learned potential, and not DFT (158 atoms): 1 s on one shared H100.", "rev-vdW-DF2 relaxation of a slab in our DFT code, 4 runs (158 atoms): 162 to 243 s each on 16 vCPUs (AMD EPYC).", "a run of our DFT code that needed more memory, 3 runs (158 to 177 atoms): 214 to 400 s each on 16 vCPUs (AMD EPYC, Intel Xeon).", "rev-vdW-DF2 single point on a slab in our DFT code, with a search for lower electronic states, 3 runs (158 to 177 atoms): 683 to 1,132 s each on 32 vCPUs (AMD EPYC, Intel Xeon).", "a search for a fragment's poses with the learned potential PET-MAD (169 atoms): 2,943 s on 16 vCPUs (AMD EPYC).", "a search for a step's saddles with the learned potential PET-MAD, 3 runs (169 to 177 atoms): 837 to 1,843 s each on 16 vCPUs (AMD EPYC, Intel Xeon).", "a search for a fragment's poses among spectators with the learned potential PET-MAD (177 atoms): 2,332 s on 16 vCPUs (Intel Xeon).", "rev-vdW-DF2 search for a saddle and its ends in our DFT code, with the learned potential PET-MAD choosing the steps, 3 runs (177 atoms): 4,526 to 5,117 s each on 16 vCPUs (Intel Xeon).", "r²SCAN+rVV10 single point on a slab in our DFT code, with a search for lower electronic states, 2 runs (158 to 177 atoms): 695 to 910 s each on 16 vCPUs (AMD EPYC).", "optB88-vdW single point on a slab in our DFT code, with a search for lower electronic states, 2 runs (158 to 177 atoms): 325 to 785 s each on 16 vCPUs (AMD EPYC, Intel Xeon).", "RPBE single point on a slab in our DFT code, with a search for lower electronic states, 2 runs (158 to 177 atoms): 193 to 229 s each on 16 vCPUs (AMD EPYC).", "rev-vdW-DF2 single point on a slab in our DFT code, with a search for lower electronic states (158 atoms): 134 s on 16 vCPUs (AMD EPYC).", "rev-vdW-DF2 force constants of an adsorbate by finite differences in our DFT code, 4 runs (177 atoms): 1,965 to 3,754 s each on 16 vCPUs (AMD EPYC, Intel Xeon)."]}